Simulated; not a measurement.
{"series": "Crystals in Pm-3m with 1 Os and 1 X in the primitive cell: Hall coefficients", "what_changes": "the element X, and at times its site or the structure's type", "about": "These values are gathered from the members' own records, and the series may have further members that aren't given here. A pair of members is compared in the methods that have both. The methods disagree on it if two put it in opposite orders, each by more than any stated margin, and it's otherwise too close to tell if one is within that margin. Signs are counted likewise. A percentage is null where the mean size is within the margin. Agreement between methods doesn't show that they're right.", "quantities": [{"quantity": "the mean weak-field Hall coefficient at 295 K, for equal mean free paths, in 1e-10 m³/C", "methods_and_checks": ["Plane-wave PAW DFT, on perfect crystals at zero pressure, some of which may really be disordered, or stable only at another pressure or temperature. The main method is r²SCAN. Every method takes the main one's 0 K lattice. The transport is semiclassical, and the scattering isn't calculated: all states are assumed to have equal paths. The mean is a third of the Hall tensor's trace, and is negative for electrons. Our Hall coefficients missed their lab check, which was fixed beforehand for equal paths. In 15 nonmagnetic compounds at room temperature, two of them silicides and none an aluminide, the main method's differed from the measured ones by a median 59%, with one sign wrong, and 5 of 14 elements' signs were wrong too. For equal times the compounds' differed by 57%, with no sign wrong. With the phonons' own scattering they differed by 39%, with no sign wrong, in the 14 that gave a value. Most of the measurements are of films or were read off figures, and three doubtful ones were left out. Other studies of three of our worst misses, which we looked for only afterwards, differ from those used by up to tenfold and lie nearer to ours, so these figures may overstate our errors up to twofold."], "members": [{"member": "OsAl (Pm-3m)", "note": "In HSE06 the program warned of a possible lower state, with a gap or unpaired spins, though true metals can get that warning too. None was searched for.", "r²SCAN": 1.32, "PBEsol": 1.3, "LAK": 1.34, "HSE06": 1.36, "r²SCAN with spin–orbit coupling": 1.37}, {"member": "OsSi (Pm-3m)", "note": "The mean Hall coefficient's sign depends on the scattering: r²SCAN's for equal paths is the opposite of that for the phonons' own scattering in r²SCAN, PBEsol and RPBE, and so may be wrong. In r²SCAN its bands' parts of the mean Hall coefficient for equal paths nearly cancel, so unequal scattering could change even its sign.", "r²SCAN": -1.48, "PBEsol": -1.92, "LAK": -1.17, "HSE06": 0.157, "r²SCAN with spin–orbit coupling": -7.49}, {"member": "TiOs (Pm-3m)", "r²SCAN": 3.5, "PBEsol": 2.87, "LAK": 4.7, "HSE06": 6.61, "r²SCAN with spin–orbit coupling": 2.61}, {"member": "ZrOs (Pm-3m)", "r²SCAN": 3.4, "PBEsol": 3.0, "LAK": 4.03, "HSE06": 4.26, "r²SCAN with spin–orbit coupling": 3.19}, {"member": "HfOs (Pm-3m)", "r²SCAN": 5.66, "PBEsol": 4.56, "LAK": 8.18, "HSE06": 8.02, "r²SCAN with spin–orbit coupling": 6.25}], "agreement": {"margin": 0.05, "all methods": {"on_each_member's_sign": {"agree": 4, "disagree": 1}, "on_each_pair's_order": {"agree": 9, "disagree": 1}}, "PBEsol against r²SCAN": {"on_each_member's_sign": {"agree": 5, "disagree": 0}, "on_each_pair's_order": {"agree": 9, "disagree": 1}, "mean_difference": -0.518, "mean_absolute_difference_as_percent_of_the_mean_size": 16.9, "mean_absolute_difference_in_changes_between_members_as_percent_of_their_mean_size": 14.5}, "LAK against r²SCAN": {"on_each_member's_sign": {"agree": 5, "disagree": 0}, "on_each_pair's_order": {"agree": 10, "disagree": 0}, "mean_difference": 0.936, "mean_absolute_difference_as_percent_of_the_mean_size": 30.5, "mean_absolute_difference_in_changes_between_members_as_percent_of_their_mean_size": 35.8}, "HSE06 against r²SCAN": {"on_each_member's_sign": {"agree": 4, "disagree": 1}, "on_each_pair's_order": {"agree": 10, "disagree": 0}, "mean_difference": 1.6, "mean_absolute_difference_as_percent_of_the_mean_size": 52.1, "mean_absolute_difference_in_changes_between_members_as_percent_of_their_mean_size": 46.4}, "r²SCAN with spin–orbit coupling against r²SCAN": {"on_each_member's_sign": {"agree": 5, "disagree": 0}, "on_each_pair's_order": {"agree": 9, "disagree": 1}, "mean_difference": -1.29, "mean_absolute_difference_as_percent_of_the_mean_size": 50.5, "mean_absolute_difference_in_changes_between_members_as_percent_of_their_mean_size": 85.9}}}, {"quantity": "the mean weak-field Hall coefficient at 295 K, for equal relaxation times, in 1e-10 m³/C", "methods_and_checks": ["Plane-wave PAW DFT, on perfect crystals at zero pressure, some of which may really be disordered, or stable only at another pressure or temperature. The main method is r²SCAN. Every method takes the main one's 0 K lattice. The transport is semiclassical, and the scattering isn't calculated: all states are assumed to have equal times. The mean is a third of the Hall tensor's trace, and is negative for electrons. Our Hall coefficients missed their lab check, which was fixed beforehand for equal paths. In 15 nonmagnetic compounds at room temperature, two of them silicides and none an aluminide, the main method's differed from the measured ones by a median 59%, with one sign wrong, and 5 of 14 elements' signs were wrong too. For equal times the compounds' differed by 57%, with no sign wrong. With the phonons' own scattering they differed by 39%, with no sign wrong, in the 14 that gave a value. Most of the measurements are of films or were read off figures, and three doubtful ones were left out. Other studies of three of our worst misses, which we looked for only afterwards, differ from those used by up to tenfold and lie nearer to ours, so these figures may overstate our errors up to twofold."], "members": [{"member": "OsAl (Pm-3m)", "note": "In HSE06 the program warned of a possible lower state, with a gap or unpaired spins, though true metals can get that warning too. None was searched for.", "r²SCAN": 1.53, "PBEsol": 1.49, "LAK": 1.57, "HSE06": 1.53, "r²SCAN with spin–orbit coupling": 1.46}, {"member": "OsSi (Pm-3m)", "note": "The mean Hall coefficient's sign depends on the scattering: r²SCAN's for equal paths is the opposite of that for the phonons' own scattering in r²SCAN, PBEsol and RPBE, and so may be wrong. In r²SCAN its bands' parts of the mean Hall coefficient for equal paths nearly cancel, so unequal scattering could change even its sign.", "r²SCAN": -0.02, "PBEsol": -0.267, "LAK": 1.44, "HSE06": 0.922, "r²SCAN with spin–orbit coupling": -0.905}, {"member": "TiOs (Pm-3m)", "r²SCAN": 6.06, "PBEsol": 5.24, "LAK": 6.75, "HSE06": 9.54, "r²SCAN with spin–orbit coupling": 4.06}, {"member": "ZrOs (Pm-3m)", "r²SCAN": 5.19, "PBEsol": 4.65, "LAK": 5.82, "HSE06": 6.39, "r²SCAN with spin–orbit coupling": 5.04}, {"member": "HfOs (Pm-3m)", "r²SCAN": 7.03, "PBEsol": 5.95, "LAK": 8.53, "HSE06": 9.88, "r²SCAN with spin–orbit coupling": 7.97}], "agreement": {"margin": 0.05, "all methods": {"on_each_member's_sign": {"agree": 4, "disagree": 1}, "on_each_pair's_order": {"agree": 9, "disagree": 1}}, "PBEsol against r²SCAN": {"on_each_member's_sign": {"agree": 4, "disagree": 0, "too_close_to_tell": 1}, "on_each_pair's_order": {"agree": 10, "disagree": 0}, "mean_difference": -0.545, "mean_absolute_difference_as_percent_of_the_mean_size": 13.8, "mean_absolute_difference_in_changes_between_members_as_percent_of_their_mean_size": 14.2}, "LAK against r²SCAN": {"on_each_member's_sign": {"agree": 4, "disagree": 0, "too_close_to_tell": 1}, "on_each_pair's_order": {"agree": 10, "disagree": 0}, "mean_difference": 0.864, "mean_absolute_difference_as_percent_of_the_mean_size": 21.8, "mean_absolute_difference_in_changes_between_members_as_percent_of_their_mean_size": 20.1}, "HSE06 against r²SCAN": {"on_each_member's_sign": {"agree": 4, "disagree": 0, "too_close_to_tell": 1}, "on_each_pair's_order": {"agree": 10, "disagree": 0}, "mean_difference": 1.69, "mean_absolute_difference_as_percent_of_the_mean_size": 42.7, "mean_absolute_difference_in_changes_between_members_as_percent_of_their_mean_size": 47.6}, "r²SCAN with spin–orbit coupling against r²SCAN": {"on_each_member's_sign": {"agree": 4, "disagree": 0, "too_close_to_tell": 1}, "on_each_pair's_order": {"agree": 9, "disagree": 1}, "mean_difference": -0.433, "mean_absolute_difference_as_percent_of_the_mean_size": 20.4, "mean_absolute_difference_in_changes_between_members_as_percent_of_their_mean_size": 35.9}}}, {"quantity": "the mean weak-field Hall coefficient at 295 K, for the phonons' own scattering, in 1e-10 m³/C", "methods_and_checks": ["Plane-wave PAW DFT, on perfect crystals at zero pressure, some of which may really be disordered, or stable only at another pressure or temperature. The main method is r²SCAN. The linearised Boltzmann equation was solved at 295 K, at each functional's own 0 K lattice and without spin–orbit coupling, with harmonic phonons and their couplings from density-functional perturbation theory. It leaves out thermal expansion, anharmonicity, defects and all other scattering. The mean is a third of the Hall tensor's trace, and is negative for electrons. Our Hall coefficients missed their lab check, which was fixed beforehand for equal paths. In 15 nonmagnetic compounds at room temperature, two of them silicides and none an aluminide, the main method's differed from the measured ones by a median 59%, with one sign wrong, and 5 of 14 elements' signs were wrong too. For equal times the compounds' differed by 57%, with no sign wrong. With the phonons' own scattering they differed by 39%, with no sign wrong, in the 14 that gave a value. Most of the measurements are of films or were read off figures, and three doubtful ones were left out. Other studies of three of our worst misses, which we looked for only afterwards, differ from those used by up to tenfold and lie nearer to ours, so these figures may overstate our errors up to twofold."], "members": [{"member": "OsAl (Pm-3m)", "note": "In HSE06 the program warned of a possible lower state, with a gap or unpaired spins, though true metals can get that warning too. None was searched for.", "r²SCAN": 1.22, "PBEsol": 1.18, "RPBE": 1.25}, {"member": "OsSi (Pm-3m)", "r²SCAN": 2.12, "PBEsol": 1.94, "RPBE": 1.96}, {"member": "TiOs (Pm-3m)", "r²SCAN": 13.3, "PBEsol": 10.2, "RPBE": 12.7}, {"member": "ZrOs (Pm-3m)", "r²SCAN": 12.1, "PBEsol": 9.87, "RPBE": 12.0}, {"member": "HfOs (Pm-3m)", "r²SCAN": 18.6, "PBEsol": 13.8, "RPBE": 18.4}], "agreement": {"margin": 0.05, "all methods": {"on_each_member's_sign": {"agree": 5, "disagree": 0}, "on_each_pair's_order": {"agree": 10, "disagree": 0}}, "PBEsol against r²SCAN": {"on_each_member's_sign": {"agree": 5, "disagree": 0}, "on_each_pair's_order": {"agree": 10, "disagree": 0}, "mean_difference": -2.07, "mean_absolute_difference_as_percent_of_the_mean_size": 21.9, "mean_absolute_difference_in_changes_between_members_as_percent_of_their_mean_size": 27.1}, "RPBE against r²SCAN": {"on_each_member's_sign": {"agree": 5, "disagree": 0}, "on_each_pair's_order": {"agree": 10, "disagree": 0}, "mean_difference": -0.206, "mean_absolute_difference_as_percent_of_the_mean_size": 2.3, "mean_absolute_difference_in_changes_between_members_as_percent_of_their_mean_size": 3.0}}}, {"quantity": "the transverse magnetoresistance at 295 K, in 10 T and for a path of 10 nm, in %", "methods_and_checks": ["Plane-wave PAW DFT, on perfect crystals at zero pressure, some of which may really be disordered, or stable only at another pressure or temperature. The main method is r²SCAN. Every method takes the main one's 0 K lattice. The transport is semiclassical, and the scattering isn't calculated: all states are assumed to have equal paths. It's a mean over three axes at right angles, and has no lab check."], "members": [{"member": "OsAl (Pm-3m)", "note": "In HSE06 the program warned of a possible lower state, with a gap or unpaired spins, though true metals can get that warning too. None was searched for.", "r²SCAN": 0.49, "PBEsol": 0.57, "LAK": 0.41, "HSE06": 0.44, "r²SCAN with spin–orbit coupling": 0.22}, {"member": "OsSi (Pm-3m)", "r²SCAN": 2.5, "PBEsol": 2.5, "LAK": 2.3, "HSE06": 2.0, "r²SCAN with spin–orbit coupling": 2.3}, {"member": "TiOs (Pm-3m)", "r²SCAN": 0.76, "PBEsol": 0.71, "LAK": 0.9, "HSE06": 1.0, "r²SCAN with spin–orbit coupling": 0.57}, {"member": "ZrOs (Pm-3m)", "r²SCAN": 1.1, "PBEsol": 1.1, "LAK": 1.2, "HSE06": 1.1, "r²SCAN with spin–orbit coupling": 0.82}, {"member": "HfOs (Pm-3m)", "r²SCAN": 1.4, "PBEsol": 1.3, "LAK": 1.7, "HSE06": 1.5, "r²SCAN with spin–orbit coupling": 1.3}], "agreement": {"margin": 0.01, "all methods": {"on_each_member's_sign": {"agree": 5, "disagree": 0}, "on_each_pair's_order": {"agree": 10, "disagree": 0}}, "PBEsol against r²SCAN": {"on_each_member's_sign": {"agree": 5, "disagree": 0}, "on_each_pair's_order": {"agree": 10, "disagree": 0}, "mean_difference": -0.014, "mean_absolute_difference_as_percent_of_the_mean_size": 3.7, "mean_absolute_difference_in_changes_between_members_as_percent_of_their_mean_size": 8.8}, "LAK against r²SCAN": {"on_each_member's_sign": {"agree": 5, "disagree": 0}, "on_each_pair's_order": {"agree": 10, "disagree": 0}, "mean_difference": 0.052, "mean_absolute_difference_as_percent_of_the_mean_size": 13.1, "mean_absolute_difference_in_changes_between_members_as_percent_of_their_mean_size": 26.2}, "HSE06 against r²SCAN": {"on_each_member's_sign": {"agree": 5, "disagree": 0}, "on_each_pair's_order": {"agree": 10, "disagree": 0}, "mean_difference": -0.042, "mean_absolute_difference_as_percent_of_the_mean_size": 14.2, "mean_absolute_difference_in_changes_between_members_as_percent_of_their_mean_size": 35.0}, "r²SCAN with spin–orbit coupling against r²SCAN": {"on_each_member's_sign": {"agree": 5, "disagree": 0}, "on_each_pair's_order": {"agree": 10, "disagree": 0}, "mean_difference": -0.208, "mean_absolute_difference_as_percent_of_the_mean_size": 16.6, "mean_absolute_difference_in_changes_between_members_as_percent_of_their_mean_size": 9.4}}}]}